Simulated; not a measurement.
{"formula": "CrCl2", "space_group": "Pnnm", "property": "relaxed structure and ground state", "method": {"name": "BEEF-vdW", "program": "VASP 6.6.1", "in_general": "The crystal is relaxed with density functional theory in VASP, a plane-wave PAW code, using BEEF-vdW, a nonlocal van der Waals functional that was trained on molecules, solids and surfaces, with spin. DFT starts from a learned potential's guess (PET-MAD or PET-OMat) where that lies near the starting structure, and from the starting structure too where the guess goes far. A few collinear magnetic orders are tried wherever a moment survives, and the relaxation keeps the starting symmetry unless such an order lowers it. All this is at 0 K, for perfectly ordered crystals, without zero-point energy, spin–orbit coupling or a Hubbard U. VASP gives the energies, forces and stresses, and our own optimiser moves the atoms and the cell, with the stress corrected for the finite cutoff."}, "caution": "Some of these results are doubtful; see the notes after them.", "values": {"volume_Å3_per_atom": 25.64, "density_g_per_cm3": 2.65, "formation_energy_eV_per_atom": -1.18, "band_gap_eV": 1.33, "least_direct_gap_eV": 1.35, "magnetic_order": "antiferromagnetic", "net_spin_moment_μB_per_formula_unit": 0.0, "largest_atomic_spin_moment_μB": 3.4}, "structure": {"cell": {"a": 6.23, "b": 7.124, "c": 3.467}, "sites": [["Cr", "2a", 0, 0, 0], ["Cl", "4g", 0.2799, 0.3715, 0]], "relaxed_in": "BEEF-vdW", "starting_structure": "a measured one from the Crystallography Open Database", "before_relaxation": {"space_group": "Pnnm", "cell": {"a": 5.957, "b": 6.621, "c": 3.48}, "sites": [["Cr", "2a", 0, 0, 0], ["Cl", "4g", 0.27, 0.359, 0]]}}, "measured": ["Measured at an unlisted temperature: a = 5.957 Å, b = 6.621 Å and c = 3.480 Å (Tracy et al., Acta Crystallographica 14, 927, 1961; COD 2310476). The relaxed volume is 12.1% larger. In the measured cell, the relaxed fractional coordinates put every atom within 0.11 Å of its measured place."], "notes_on_the_results": {"notes": ["Relaxed CrCl₂: space group Pnnm, 6 atoms in the primitive cell, 25.64 Å³ per atom, 2.65 g/cm³", "Neighbours: Cr has 6 Cl (4 at 2.39 and 2 at 3.17 Å). Cl has 3 Cr (2 at 2.39 and 1 at 3.17 Å, the nearest two 93° apart). The shortest Cr–Cr distance is 3.47 Å.", "The strongest bonds, judged by their lengths, form chains, and the shortest contact between those is Cr–Cl at 3.17 Å.", "Formation energy: −1.180 eV per atom, from antiferromagnetic bcc Cr (space group Im-3m) and Cl₂ molecules.", "Magnetism: antiferromagnetic, with no net moment. Spins are opposed in all of the Cr–Cr pairs at 3.47 Å. The spins form (001) layers 1.7 Å apart, two up and two down. The moments within atomic spheres, whose radii are about 0.4 of each atom's shortest bond and so grow with it, are Cr ±3.40 μB.", "This is the lowest state found from 19 collinear starts. On the structure relaxed from parallel spins, rougher runs with fewer k-points give the states these energies in meV per Cr, by the share of Cr–Cr pairs that are opposed: this order (all at 3.52 Å, none at 6.21 Å, none at 7.04 Å and half at 7.06 Å), −8.3; all at 3.52 Å, half at 6.21 Å, 1/4 at 7.04 Å and half at 7.06 Å, −8.2; all at 3.52 Å, half at 6.21 Å, half at 7.04 Å and half at 7.06 Å, −8.1; all at 3.52 Å, all at 6.21 Å, half at 7.04 Å and half at 7.06 Å, −8.1; parallel, 0. With each relaxed and with the full k-points, this state lies 12.1 meV per Cr below parallel spins. The list leaves out further states, from −8.0 up.", "This order shifts atoms by up to 0.03 Å, which is averaged out in the structure above.", "Band gap (BEEF-vdW): 1.33 eV, indirect. The least direct gap is 1.35 eV. That is in the zone of the magnetic cell, which is twice as large as the crystal's primitive cell and folds its bands."]}, "run_times": {"this_calculation": ["VASP, BEEF-vdW single point, 25 runs (spin-polarised, light settings): from 34 s (6 atoms, 36 k-points) to 3.3 min (12 atoms, 64 k-points) on 16 vCPUs, summing to 36 min.", "VASP, BEEF-vdW single point, 5 runs (24 atoms, spin-polarised, light settings): from 78 s (9 k-points) to 3.6 min (18 k-points) on 32 vCPUs (AMD EPYC), summing to 13 min.", "The learned potential PET-OMat, finite-difference Hessian to precondition DFT's relaxation, 7 runs: from 8 s to 15 s (both of those: 6 atoms) on 4 vCPUs (AMD EPYC), summing to 82 s.", "VASP, BEEF-vdW relaxation, 8 runs (spin-polarised): from 2.9 min (6 atoms, 32 k-points, 4 steps) to 15 min (12 atoms, 96 k-points, 3 steps) on 16 vCPUs, summing to 54 min.", "VASP, BEEF-vdW single point with band energies (12 atoms, 96 k-points, bands at 134 k-points, spin-polarised): 15 min on 16 vCPUs (AMD EPYC).", "Together these used 35 vCPU-hours."]}}